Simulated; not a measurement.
{"formula": "Ba2Sr2Bi2O", "space_group": "I4/mmm", "property": "a calculation that gave no result", "of": {"calculation": "a search for hops in a learned potential", "settings": {"ion": "Ba", "by": "interstitial"}}, "method": {"name": "a search for hops in a learned potential, for the crystal as relaxed in r²SCAN+rVV10", "program": "UPET 0.3.1, and the DFT code"}, "notes": ["The remaining notes are on the crystal's structure and ground state.", "The ground state's two gaps alone don't show whether spin–orbit coupling has inverted the bands.", "Without spin–orbit coupling, the gap in r²SCAN+rVV10 of a compound of Pb, Bi or Po can be far wider than the real one, as it is in PbTe and Bi₂Te₃.", "With spin–orbit coupling a gap in r²SCAN+rVV10 is usually too narrow, unless the bands are inverted, so it needn't be nearer the real one than the gap without."], "structure": {"cell": {"a": 5.103, "c": 18.11}, "sites": [["Ba", "4e", 0, 0, 0.1662], ["Sr", "4c", 0, 0.5, 0], ["Bi", "4e", 0, 0, 0.3664], ["O", "2a", 0, 0, 0]], "relaxed_in": "r²SCAN+rVV10", "starting_structure": "a calculated one, made by putting other elements into a structure from the Materials Project or the Crystallography Open Database and relaxing it with the learned potential PET-OMat"}, "ground_state": {"method": "r²SCAN+rVV10", "program": "dft", "energy_above_hull_meV_per_atom": 0, "magnetic_order": "none"}, "notes_on_the_results": {"notes": ["No barrier is given for interstitial Ba in all three directions, since parts of the hops' paths, joined where the Ba rests on the way, seem to cross the crystal in all three directions at about 3.01 eV in the learned potential's smaller cell, against 4.06 by whole hops, and the search didn't follow that up. So DFT had no sound path to calculate. The search ran in the learned potential PET-MAD, in a supercell of 63 atoms that repeats every 14.1 Å, with the crystal's lattice held. The interstitial and its saddles were then relaxed again in a cell of 252 atoms (21.6 Å), whose energies are given. The potential has no notion of charge. The interstitial can rest in several forms. Form A is at (0.00, 0.50, 0.25), with 4 Bi at 3.33 Å and 4 Ba at 3.35 Å. Form B, which is 2.83 eV higher, is at (0.00, 0.50, 0.45), with 2 O at 2.57 Å, 1 Sr at 2.92 Å and 2 Bi at 3.21 Å (1 atom of Sr has moved 1.9 Å). Energies are counted from the interstitial's lowest form. The interstitial's lowest hops are one from form A to form A, in which 2 atoms move together, by 2.97 and 2.96 Å, with its saddle at 1.06 eV; one from form A to form A, of 3.60 Å along ⟨110⟩, at 1.87 eV; another from form A to form A, in which 2 atoms move together, by 2.97 and 2.96 Å, at 1.88 eV; one from form A to form B, in which 2 atoms move, but not in step, by 3.25 and 2.97 Å, at 2.92 eV; one from form B to form B, of 5.10 Å along a, at 2.93 eV. Of 15 candidate hops, 9 were followed to a saddle. The search dropped 3 of the 15 beforehand, for lying over about 5 eV halfway or for sliding to another resting place. As the potential relaxes them, without DFT, the hops that it followed to a saddle cross the crystal in all three directions at 4.06 eV, which is at best an upper limit. That figure doesn't count as a value. Every barrier, place, length and energy here, but the perfect crystal's, comes from structures that the learned potential relaxed and DFT didn't. Fixed settings of the search for hops, unless a run says otherwise: BFGS relaxes the defect's forms to 0.015 eV/Å or for 150 steps, whichever comes first. Each hop is first relaxed halfway along, in up to 5 of the roomiest ways past the atoms in between. Only hops that may bear on a barrier, and a few more, get a band, by one of those ways. Another way gets one only if its middle lies below that band's top, so a lower way can be missed. A band starts with 5 to 9 images between its ends, and has springs of 1 eV/Å² and the improved tangent. FIRE moves it to 0.3 eV/Å or for 25 steps, and then, with its top image climbing and looser limits for the others, to 0.04 eV/Å or for 80 steps. A band that passes a resting place is split there. A top image that hasn't settled is then moved on its own, by BFGS. A hop is given up if its ends relax to other places, if over 0.12 eV/Å is left on its top image, or if an atom jumps over 2.2 Å between images. In a larger cell BFGS relaxes each form and saddle to 0.01 eV/Å or for 110 steps, with a saddle kept from moving along its unstable mode, or along its band if none is found. It counts as lost there if its fastest atom's distance to one of its 4 nearest neighbours changes by over 0.3 Å. Any band still running 120 minutes into the search is stopped, and so is any relaxation at 180 minutes. Fixed settings of the denser bands in PET-MAD: up to 12 hops that still have no saddle, and may decide the easiest path or the barrier that was asked for, get such bands from two starts, and keep the lower. Those have 7 to 35 images between their ends, whatever number the run has set, and springs of 5 eV/Å². FIRE moves them whole for up to 250 steps, and only then do their top images climb, by BFGS. They are given up 220 minutes into the search, and in this potential the search's other two limits on time are 180 minutes longer than usual. In the supercell the potential has 1.10 eV for the saddle that limits its own easiest path, and on the same structures, with no atom moved, a second potential, PET-OMat, has 1.01 eV."]}, "run_times": {"this_calculation": ["The learned potential PET-MAD, relaxations and nudged elastic bands for an interstitial's hops, then single points of the smaller cell in PET-OMat (64 atoms, at least 9 paths, minima and saddles relaxed again with 253 atoms): 95 min on 16 vCPUs (Intel Xeon)."]}}